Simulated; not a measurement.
{"formula": "RhGa5", "space_group": "I4/mcm", "property": "optical response and colour of a metal", "method": {"name": "r²SCAN", "program": "dft", "known_error": "In our tests on 21 metals, its reflectance near 633 nm missed the measured one by 4 percentage points in the median, but by 19 to 28 in copper, TiN and AuAl₂, and in an earlier test by 38 in VN."}, "notes": ["The spectrum is that of independent particles, without local fields or spin–orbit coupling. The free electrons' damping isn't calculated, but taken as 0.1 eV. The transitions between bands are smeared by 0.1 eV, and their lifetimes, which would smooth peaks and dips, are left out.", "A reflectance is a flat surface's at normal incidence, and the colour is that of its mirror reflection in daylight. They and ε are means over polarisations. The film is free-standing and has that mean ε, and the sunlight is AM1.5G. The sphere is far smaller than the wavelength, and a value for a range is a mean over photon energy. The dip is the lowest clear local minimum from 390 to 750 nm, and its place is only rough.", "The lowest plasmon is taken as the first energy at which ε₁ rises through zero with an ε₂ under 2, or under 5 if that zero is sharp. The strongest peak of energy loss can lie far higher. Over 8 eV ε₁ often grazes zero, so the plasmon can be many eV wide, and another zero could have counted. Its energy hasn't been tested against measurement."], "structure": {"cell": {"a": 6.463, "c": 9.59}, "sites": [["Rh", "4a", 0, 0, 0.25], ["Ga", "4c", 0, 0, 0], ["Ga", "16l", 0.1494, 0.6494, 0.1425]], "relaxed_in": "r²SCAN", "starting_structure": "a calculated one, made by putting other elements into a structure from the Materials Project or the Crystallography Open Database and relaxing it with the learned potential PET-OMat"}, "values": {"unscreened_plasma_energy_of_free_electrons_eV": 4.07, "least_unscreened_plasma_energy_over_polarisations_eV": 3.72, "polarisation_of_plasmon_and_onset": "along c", "lowest_plasmon_eV": 15.03, "interband_onset_eV": null, "reflectance_percent": {"450 nm": 61, "550 nm": 59, "633 nm": 56, "650 nm": 55}, "permittivity_at_633_nm": {"ε1": 11, "ε2": 29}, "dip_in_reflectance": {"wavelength_nm": 410, "reflectance_percent": 58}, "interband_ε2": {"0.5 eV": 61, "0.75 eV": 41, "1 eV": 29, "1.25 eV": 24, "1.5 eV": 26, "2 eV": 30, "3 eV": 22, "5 eV": 8.3}, "colour_CIELAB": {"L*": 81, "a*": -2, "b*": -2, "C*": 3}, "sunlight_absorbed_by_an_opaque_piece_percent": 41, "daylight_through_a_10_nm_film_percent": 13, "width_of_hyperbolic_range_eV": 0.0, "absorption_of_a_small_sphere_in_water_um2_per_um3": {"400 to 700 nm": 8.9, "700 to 1350 nm": 4.3}, "mean_interband_ε2_from_800_to_2500_nm": 34}, "ground_state": {"method": "r²SCAN", "program": "dft", "energy_above_hull_meV_per_atom": 1, "magnetic_order": "none"}, "notes_on_the_results": {"notes": ["The free electrons' plasma energy is 4.07 eV (3.7 across c and 4.7 along c). The plasmon is given for light polarised along c, where the crystal conducts best. That polarisation's ε₁ first rises through zero at 1.91 eV, but with an ε₂ of 32 that is too damped to count as a plasmon. The lowest zero that is sharp, or has little loss, is the plasmon at 15.03 eV.", "Up to 8 eV, the mean ε₂ of the transitions between bands has a local peak of 32 at 2.4 eV. For light polarised along c, the ε₂ of the transitions between bands is already over 1 at 0.3 eV, the lowest energy that is looked at, so no onset is given. A clear window, in which it stays under 1 just above the plasmon, is looked for only where the plasmon lies under 5 eV.", "At 633 nm, depending on the polarisation, it reflects 54% across c and 61% along c, a contrast of 8 points by the unrounded values.", "Between 0.5 and 5 eV, a small sphere of it in water absorbs with its most prominent peak at 1.12 eV, where its cross-section for each volume is 4.7 μm² per μm³ and ε is 4.7 + 17i for the polarisation that absorbs most. By 5 eV that cross-section has risen further, to 52. The sphere's plasmon needs ε₁ near −3.5 and a small ε₂.", "From 1.02 eV to 1.91 eV, ε₁ is negative for one polarisation and positive for another, and that is the widest of several such stretches. But to count as hyperbolic it has to be larger in size than ε₂ in both, and no such range is 0.05 eV wide. Within that stretch it comes nearest at 1.32 eV, where ε is 15 + 17i across c and −8.9 + 40i along c."]}, "run_times": {"this_property": ["r²SCAN single point with independent-particle optics (12 atoms, 7×7×7 k-mesh, 153 bands, k·p interpolation between the k-points): 86 s on 4 vCPUs (AMD EPYC)."]}}